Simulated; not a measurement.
{"formula": "RbSb", "space_group": "P2_12_12_1", "property": "relaxed structure and ground state", "method": {"name": "AM05", "program": "VASP 6.6.1", "in_general": "The crystal is relaxed with density functional theory in VASP, a plane-wave PAW code, using AM05, a GGA functional, with spin. DFT starts from a learned potential's guess (PET-MAD or PET-OMat) where that lies near the starting structure, and from the starting structure too where the guess goes far. A few collinear magnetic orders are tried wherever a moment survives, and the relaxation keeps the starting symmetry unless such an order lowers it. All this is at 0 K, for perfectly ordered crystals, without zero-point energy, spin–orbit coupling, a Hubbard U or long-range dispersion forces. VASP gives the energies, forces and stresses, and our own optimiser moves the atoms and the cell, with the stress corrected for the finite cutoff."}, "structure": {"cell": {"a": 7.271, "b": 7.432, "c": 12.907}, "sites": [["Rb", "4a", 0.0959, 0.0994, 0.4195], ["Rb", "4a", 0.1684, 0.3532, 0.7923], ["Sb", "4a", 0.0914, 0.5563, 0.5356], ["Sb", "4a", 0.1691, 0.1739, 0.1173]], "relaxed_in": "AM05", "starting_structure": "a measured one from the Crystallography Open Database", "before_relaxation": {"space_group": "P2_12_12_1", "cell": {"a": 7.197, "b": 7.315, "c": 12.815}, "sites": [["Rb", "4a", 0.0926, 0.1028, 0.4169], ["Rb", "4a", 0.1744, 0.3443, 0.7866], ["Sb", "4a", 0.0897, 0.5551, 0.5341], ["Sb", "4a", 0.174, 0.1701, 0.1194]]}}, "values": {"volume_Å3_per_atom": 43.59, "density_g_per_cm3": 3.95, "formation_energy_eV_per_atom": -0.395, "band_gap_eV": 0.59, "least_direct_gap_eV": 0.59, "magnetic_order": "none"}, "measured": ["Measured at an unlisted temperature: a = 7.197 Å, b = 7.315 Å and c = 12.815 Å (Zeitschrift für Naturforschung B 34, 1678, 1979; COD 7221396). The relaxed volume is 3.4% larger. In the measured cell, the relaxed fractional coordinates put every atom within 0.11 Å of its measured place."], "notes_on_the_results": {"notes": ["Relaxed RbSb: space group P2_12_12_1, 16 atoms in the primitive cell, 43.59 Å³ per atom, 3.95 g/cm³", "Neighbours: Rb1 has 7 Sb at 3.68 to 4.31 Å and 6 Rb at 4.12 to 4.75 Å [1 more Sb at 4.71 Å]. Rb2 has 8 Sb (5 at 3.66 to 3.83 and 3 at 4.34 to 4.67 Å) and 6 Rb at 4.12 to 4.71 Å. Sb1 has 2 Sb at 2.86 and 2.87 Å (116° apart) and 6 Rb at 3.66 to 3.89 Å [1 more Rb at 4.31 Å]. Sb2 has 2 Sb at 2.86 and 2.87 Å (111° apart) and 7 Rb at 3.68 to 4.40 Å [2 more Rb at 4.67 to 4.71 Å].", "Formation energy: −0.395 eV per atom, from bcc Rb (space group Im-3m) and rhombohedral Sb (space group R-3m).", "Magnetism: no moments survive from a start with parallel spins.", "Band gap (AM05): 0.59 eV, direct, at Γ."]}, "run_times": {"this_calculation": ["VASP, AM05 single point (16 atoms, 8 k-points, spin-polarised, light settings): 2.1 min on 32 vCPUs (AMD EPYC).", "The learned potential PET-OMat, finite-difference Hessian to precondition DFT's relaxation, 2 runs (16 atoms): 6 to 9 s each on 4 vCPUs.", "VASP, AM05 relaxation, with its SCF unconverged (16 atoms, 18 k-points): 21 min on 32 vCPUs (AMD EPYC).", "VASP, check of an input that wasn't run, unfinished: 1 s on 32 vCPUs (AMD EPYC).", "VASP, AM05 relaxation, 2 runs (16 atoms): 7.3 min (36 k-points, 3 steps) and 34 min (18 k-points, 4 steps) on 32 vCPUs.", "VASP, AM05 single point with band energies (16 atoms, 36 k-points, bands at 76 k-points): 14 min on 32 vCPUs (AMD EPYC).", "Together these used 42 vCPU-hours."]}}